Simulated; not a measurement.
{"formula": "RbPbI3", "space_group": "Pnma", "property": "Bader charges", "method": {"name": "r²SCAN+rVV10, with Bader's analysis of the density", "program": "our DFT code", "known_error": "In our tests on over 100 crystals, our DFT code's and VASP's mean charges of an element differed by 0.01 e in the median, and by about 0.3 e at most, in perchlorates, where our DFT code's match a calculation with all the electrons."}, "notes": ["Sites are numbered by element in the order of the structure's list, and are given only where an element's atoms differ by 0.05 e or more.", "A Bader charge is not an oxidation state: in a salt it's usually smaller, and in an alloy it also counts how the atoms share the space.", "Our own script averages the atoms' charges, and gives any maximum of the density on a bond between two like atoms of a non-metal or metalloid to those atoms.", "The values leave out spin–orbit coupling.", "The remaining notes are on the crystal's structure and ground state.", "Without spin–orbit coupling, the gap in r²SCAN+rVV10 of a halide of Tl or Pb is typically about 10% too narrow.", "With spin–orbit coupling a gap in r²SCAN+rVV10 is usually too narrow, so it needn't be nearer the real one than the gap without."], "caution": "The crystal's structure or ground state is in some doubt; see the notes after the results.", "values": {"mean_charges_e": {"Rb": 0.84, "Pb": 1.0, "I": -0.61}, "charges_of_unlike_sites_e": {"I1": -0.66, "I2": -0.61, "I3": -0.57}, "mean_basin_volumes_Å3": {"Rb": 30.3, "Pb": 26.9, "I": 51.5}}, "structure": {"cell": {"a": 10.233, "b": 4.769, "c": 17.35}, "sites": [["Rb", "4c", 0.0866, 0.25, 0.1748], ["Pb", "4c", 0.3342, 0.25, 0.9412], ["I", "4c", 0.1917, 0.25, 0.7847], ["I", "4c", 0.3429, 0.25, 0.5104], ["I", "4c", 0.4722, 0.25, 0.1165]], "relaxed_in": "r²SCAN+rVV10", "starting_structure": "a calculated one from the Materials Project"}, "ground_state": {"method": "r²SCAN+rVV10", "program": "our DFT code", "energy_above_hull_meV_per_atom": 0, "magnetic_order": "none"}, "notes_on_the_results": {"notes": ["The remaining notes are on the crystal's structure and ground state.", "The ground state's band edges weren't searched for again with spin–orbit coupling, so its gap with that may be too wide."]}, "run_times": {"this_property": ["Our DFT code, r²SCAN+rVV10 single point with Bader charges (20 atoms, 48 k-points): 23 s on 16 vCPUs (AMD EPYC)."]}}